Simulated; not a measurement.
{"formula": "MgCd3Te4", "space_group": "P-43m", "property": "spin–orbit splittings at the band edges", "method": {"name": "r²SCAN with spin–orbit coupling", "program": "dft", "known_error": "In our tests on 11 semiconductors with no atom heavier than tellurium, r²SCAN's split-off energies were typically 5% under the measured ones (in Carrier and Wei, arXiv:cond-mat/0403409), while its gaps are usually too narrow, and its spin splittings have had only one test against measurement (Sakano et al., arXiv:1205.3005)."}, "notes": ["The bands, and so the gap, were made self-consistent with spin–orbit coupling, with no atom moved.", "The remaining notes are on the crystal's structure and ground state.", "The gap in r²SCAN+rVV10 is typically 20 to 30% too narrow, by our tests.", "With spin–orbit coupling a gap in r²SCAN+rVV10 is usually too narrow, so it needn't be nearer the real one than the gap without."], "structure": {"cell": {"a": 6.496}, "sites": [["Mg", "1a", 0, 0, 0], ["Cd", "3c", 0, 0.5, 0.5], ["Te", "4e", 0.2472, 0.2472, 0.2472]], "relaxed_in": "r²SCAN+rVV10", "starting_structure": "a calculated one from the Alexandria database"}, "values": {"r²SCAN_gap_without_the_coupling_eV": 1.67, "r²SCAN_gap_with_the_coupling_eV": 1.41, "valence_top_at": "Γ", "conduction_bottom_at": "Γ", "valence_split_off_energy_eV": 0.82, "valence_spin_splitting_meV": 0, "conduction_spin_splitting_meV": 0, "conduction_spin_splitting_coefficient_α_eV_Å": "under 0.05"}, "ground_state": {"method": "r²SCAN+rVV10", "program": "dft", "energy_above_hull_meV_per_atom": 2, "magnetic_order": "none"}, "notes_on_the_results": {"notes": ["Without the coupling, the valence edge at Γ is a threefold level. With it, the edge there is fourfold, counting spins, and a twofold level lies 824 meV lower, which is the split-off energy.", "Without the coupling, the conduction edge isn't a threefold level that lies clear of the other bands, so it gets no split-off energy.", "Spins at the valence edge: the band's two branches lie within 1 meV of each other. At Γ the level is fourfold, or nearly, so no one linear coefficient describes it.", "Spins at the conduction edge: the band's two branches lie within 1 meV of each other. Near Γ they have no splitting that is linear in k, or one with a coefficient under 0.05 eV Å."]}, "run_times": {"this_property": ["r²SCAN single point, 2 runs (8 atoms): 6 s (128 k-points) and 10 s (32 k-points) on 4 vCPUs.", "r²SCAN single point with band energies, 2 runs (8 atoms, 32 k-points): 5 s (bands at 8 k-points) and 17 s (bands at 19 k-points) on 4 vCPUs.", "r²SCAN+SOC single point with band energies (8 atoms, 32 k-points, with a search for the band edges over many further k-points): 23 s on 16 vCPUs (AMD EPYC).", "Together these used 8.7 vCPU-minutes."]}}